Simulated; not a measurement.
{"series": "HfCpCl3* + H* → HfCl3* + CpH* (CpH is cyclopentadiene, C5H6) (Cp is cyclopentadienyl, C5H5), on the clean faces of conductors", "what_changes": "the face", "about": "These values are gathered from the members' own records, and the series may have further members that aren't given here. A pair of members is compared in the methods that have both. The methods disagree on it if two put it in opposite orders, each by more than any stated margin, and it's otherwise too close to tell if one is within that margin. Signs are counted likewise. A percentage is null where the mean size is within the margin. Agreement between methods doesn't show that they're right.", "quantities": [{"quantity": "the reaction's energy, in eV", "methods_and_checks": ["Plane-wave PAW DFT. rev-vdW-DF2 made the structures and vibrations, from starts that learned potentials proposed, and r²SCAN+rVV10, optB88-vdW and RPBE are single points on those structures. optB88-vdW is close kin to rev-vdW-DF2, so their agreement shows little, and RPBE has no dispersion, so it binds large fragments too weakly. A star marks what is adsorbed. Each fragment is alone in its cell on a clean face, where a film that grows is crowded and rough. Energies are electronic, with no zero-point energy unless they say so. Against 9 binding energies of H, O and small molecules on Ru, Rh and Ir, derived from measurements, the mean absolute error was 0.33 eV (29% of the mean size) in rev-vdW-DF2, 0.49 (43%) in r²SCAN+rVV10, 0.33 (29%) in optB88-vdW and 0.29 (25%) in RPBE. In rev-vdW-DF2, all of them were too strong. RPBE's error is mostly that of NH₃ and two alkanes, which it binds too weakly or not at all. In rev-vdW-DF2, 7 differences between them of over 0.2 eV (0.61 on average) were 25% off, and 100% had the right sign. So rev-vdW-DF2 missed our pass mark (0.2 eV and 25%, with differences under 50% off and 85% right in sign). Trends between faces are barely tested. No measured case had a halogen, a precursor or a large ligand, or was on Mo or a compound. In all 26 whole reactions that were checked against tabulated enthalpies (of metal halides, carbonyls and RuO₄), all four methods put the way from the gaseous precursor to the film too far uphill, by a mean 1.6 to 1.9 eV a molecule (47% to 57% of the mean size). Their spread doesn't show this error, and how it's shared among the steps is unknown."], "members": [{"member": "HfN(100)", "rev-vdW-DF2": 1.07, "r²SCAN+rVV10": 0.95, "optB88-vdW": 1.02, "RPBE": 1.1}, {"member": "HfSi(210)", "rev-vdW-DF2": 0.6, "r²SCAN+rVV10": 0.64, "optB88-vdW": 0.65, "RPBE": 0.47}], "agreement": {"margin": 0.05, "all methods but RPBE": {"on_each_member's_sign": {"agree": 2, "disagree": 0}, "on_each_pair's_order": {"agree": 1, "disagree": 0}}, "all methods": {"on_each_member's_sign": {"agree": 2, "disagree": 0}, "on_each_pair's_order": {"agree": 1, "disagree": 0}}, "r²SCAN+rVV10 against rev-vdW-DF2": {"on_each_member's_sign": {"agree": 2, "disagree": 0}, "on_each_pair's_order": {"agree": 1, "disagree": 0}, "mean_difference": -0.04, "mean_absolute_difference_as_percent_of_the_mean_size": 9.6, "mean_absolute_difference_in_changes_between_members_as_percent_of_their_mean_size": 34.0}, "optB88-vdW against rev-vdW-DF2": {"on_each_member's_sign": {"agree": 2, "disagree": 0}, "on_each_pair's_order": {"agree": 1, "disagree": 0}, "mean_difference": 0.0, "mean_absolute_difference_as_percent_of_the_mean_size": 6.0, "mean_absolute_difference_in_changes_between_members_as_percent_of_their_mean_size": 21.3}, "RPBE against rev-vdW-DF2": {"on_each_member's_sign": {"agree": 2, "disagree": 0}, "on_each_pair's_order": {"agree": 1, "disagree": 0}, "mean_difference": -0.05, "mean_absolute_difference_as_percent_of_the_mean_size": 9.6, "mean_absolute_difference_in_changes_between_members_as_percent_of_their_mean_size": 34.0}}}, {"quantity": "the barrier, as the rise from the reactants to the highest of them, the top and the products, in eV", "methods_and_checks": ["Plane-wave PAW DFT. rev-vdW-DF2 made the structures and vibrations, from starts that learned potentials proposed, and r²SCAN+rVV10, optB88-vdW and RPBE are single points on those structures. optB88-vdW is close kin to rev-vdW-DF2, so their agreement shows little, and RPBE has no dispersion, so it binds large fragments too weakly. A star marks what is adsorbed. Each fragment is alone in its cell on a clean face, where a film that grows is crowded and rough. Energies are electronic, with no zero-point energy unless they say so. Against 15 barriers of small molecules on Ru, Rh, Ir and NiAl, derived from measurements (three are those of functionals that match molecular beams, one of them RPBE), the mean absolute error was 0.41 eV (46% of the mean size) in rev-vdW-DF2, 0.50 (55%) in r²SCAN+rVV10, 0.35 (39%) in optB88-vdW and 0.16 (18%) in RPBE. On average rev-vdW-DF2 put the 7 from the gas 0.56 eV (77%) too low, the 5 splittings on the surface 0.29 eV (31%) too low and the 3 recombinations 0.28 eV (22%) too high. In rev-vdW-DF2, 29 differences between them of over 0.2 eV (0.87 on average) were 58% off, and 86% had the right sign. So rev-vdW-DF2 missed our pass mark (0.2 eV and 25%, with differences under 50% off and 85% right in sign). RPBE met it. Trends between faces are barely tested. No measured case had a halogen, a precursor or a large ligand, or was on Mo or a silicide. In all 26 whole reactions that were checked against tabulated enthalpies (of metal halides, carbonyls and RuO₄), all four methods put the way from the gaseous precursor to the film too far uphill, by a mean 1.6 to 1.9 eV a molecule (47% to 57% of the mean size). Their spread doesn't show this error, and how it's shared among the steps is unknown."], "members": [{"member": "HfN(100)", "rev-vdW-DF2": 1.54, "r²SCAN+rVV10": 1.71, "optB88-vdW": 1.55, "RPBE": 1.55}, {"member": "HfSi(210)", "note": "On the lowest proposed path DFT couldn't converge this step's saddle, so the barrier is only an estimate, which may be too high or too low.", "r²SCAN+rVV10": 2.48, "optB88-vdW": 2.42, "RPBE": 2.5}]}]}